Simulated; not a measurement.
{"formula": "ZrNbPd14", "space_group": "P4/mmm", "property": "electric field gradients and quadrupole couplings", "method": {"name": "r²SCAN", "program": "our DFT code", "known_error": "In our tests on 74 crystals, 83 quadrupole couplings of various elements lay typically 10% from the measured ones, and within 25% four times in five, though small ones can be far off."}, "notes": ["The gradients are for atoms at rest. Vzz is the tensor's principal value of largest size. A coupling is the size of eQVzz/h, for the isotope's tabulated quadrupole moment Q (Stone, IAEA, INDC(NDS)-0833, 2021). A site's number counts its element's sites in the structure's order."], "caution": "Some of these results are doubtful; see the notes after them.", "values": {"sites": {"Zr": {"Vzz_1e21_V_per_m2": -1.46, "asymmetry": 0.0, "isotope": "91Zr", "quadrupole_coupling_size_MHz": 6.22, "highest_NQR_line_MHz": 1.87}, "Nb": {"Vzz_1e21_V_per_m2": -2.61, "asymmetry": 0.0, "Vzz_axis": "along c", "isotope": "93Nb", "quadrupole_coupling_size_MHz": 20.2, "highest_NQR_line_MHz": 3.37}, "Pd1": {"Vzz_1e21_V_per_m2": -3.75, "asymmetry": 0.0, "isotope": "105Pd", "quadrupole_coupling_size_MHz": 59.9, "highest_NQR_line_MHz": 18.0}, "Pd2": {"Vzz_1e21_V_per_m2": -4.1, "asymmetry": 0.0, "isotope": "105Pd", "quadrupole_coupling_size_MHz": 65.4, "highest_NQR_line_MHz": 19.6}, "Pd3": {"Vzz_1e21_V_per_m2": -1.26, "asymmetry": 0.35, "isotope": "105Pd", "quadrupole_coupling_size_MHz": 20.0, "highest_NQR_line_MHz": 5.88}, "Pd4": {"Vzz_1e21_V_per_m2": -10.5, "asymmetry": 0.1, "isotope": "105Pd", "quadrupole_coupling_size_MHz": 168, "highest_NQR_line_MHz": 50.2}, "Pd5": {"Vzz_1e21_V_per_m2": -5.34, "asymmetry": 0.48, "isotope": "105Pd", "quadrupole_coupling_size_MHz": 85.2, "highest_NQR_line_MHz": 24.5}}}, "structure": {"cell": {"a": 5.583, "c": 7.862}, "sites": [["Zr", "1a", 0, 0, 0], ["Nb", "1c", 0.5, 0.5, 0], ["Pd", "1b", 0, 0, 0.5], ["Pd", "1d", 0.5, 0.5, 0.5], ["Pd", "2e", 0, 0.5, 0.5], ["Pd", "2f", 0, 0.5, 0], ["Pd", "8r", 0.2522, 0.2522, 0.2457]], "relaxed_in": "r²SCAN", "starting_structure": "a calculated one from the Alexandria database"}, "ground_state": {"method": "r²SCAN", "program": "our DFT code", "energy_above_hull_meV_per_atom": 40, "magnetic_order": "none"}, "notes_on_the_results": {"notes": ["By Löwdin's projections, Nb's d orbitals hold 3.94 electrons, and dxy + dx²−y² − (dxz + dyz)/2 − dz² is −0.09, with z along the axis of Vzz. These counts move charge from anions to cations, so they compare only between sites with like neighbours, and to about 0.03 electron. A positive imbalance makes Vzz more positive, but uneven p orbitals, which aren't counted, often outweigh it.", "The gradient at Pd1, Pd2, Pd3, Pd4 and Pd5 is what is left of large parts that cancel. In our repeats of gradients over 0.3 × 10²¹ V/m² that passed our other checks, our DFT code's and VASP's sizes differed by over a quarter at 3 of 36 sites of Pd and 12 of 55 of Pt.", "At Zr, Pd1, Pd2, Pd3, Pd4 and Pd5, a coarser mesh of k-points may change the gradient by up to a quarter, or by 0.04 × 10²¹ V/m² where it is small."]}, "run_times": {"this_property": ["Our DFT code, r²SCAN single point with electric field gradients (16 atoms, 768 k-points): 17 s on 16 vCPUs (AMD EPYC).", "Our DFT code, r²SCAN single point with electric field gradients (16 atoms, 392 k-points): 97 s on 4 vCPUs (Intel Xeon).", "Our DFT code, r²SCAN single point (16 atoms, 864 k-points): 2.6 min on 16 vCPUs (Intel Xeon).", "Together these used 53 vCPU-minutes."]}}